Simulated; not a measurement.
{"formula": "Ba2MnZrS6", "space_group": "P2_1/c", "property": "relaxed structure and formation energy", "method": {"name": "r²SCAN", "program": "dft", "known_error": "On magnetic metals in our tests, it missed measured formation enthalpies by 0.08 eV per atom and volumes by 2% on average. Its competing phases and elements may have used any of our builds. Put on one zero, their energies agreed within 0.13 meV per atom in nine of ten, but about one magnetic run in fifty ended in another state."}, "notes": ["A learned potential took the relaxation's first steps, and DFT finished it. No distortion of lower symmetry was looked for, except any that an order of spins or orbitals brings, so the crystal may be unstable against one.", "The hull is built from a list of measured and predicted phases of these elements, in the same method. Most of those were relaxed by a learned potential and then loosely by DFT, which in a few left the potential's cell as it was.", "In our tests the cohesive energies of 22 transition metals missed by 0.4 eV per atom on average, and a compound carries its elements' errors in proportion.", "A label such as S1 counts that element's sites, in the structure's order.", "The formation energy is relative to bcc Ba, antiferromagnetic δ-Mn (lower in r²SCAN than its usual form), ω-Zr (lower in r²SCAN than its usual form) and orthorhombic S₈.", "Our list of phases has no other structure of this formula, so none was compared.", "r²SCAN can give a metal moments that are too large, or that the real one lacks, and can choose the wrong order."], "caution": "Some of these results are doubtful; see the notes after them.", "structure": {"cell": {"a": 6.925, "b": 6.852, "c": 11.93, "beta": 125.35}, "sites": [["Ba", "4e", 0.2451, 0.0267, 0.7491], ["Mn", "2a", 0, 0, 0], ["Zr", "2d", 0.5, 0, 0.5], ["S", "4e", 0.1903, 0.2312, 0.4747], ["S", "4e", 0.2405, 0.7162, 0.4733], ["S", "4e", 0.2917, 0.5032, 0.7418]], "relaxed_in": "r²SCAN", "before_relaxation": {"source": "a calculated one from the Alexandria database", "space_group": "P2_1/c", "cell": {"a": 6.946, "b": 6.871, "c": 11.962, "beta": 125.38}, "sites": [["Ba", "4e", 0.2444, 0.0278, 0.7489], ["Mn", "2a", 0, 0, 0], ["Zr", "2d", 0.5, 0, 0.5], ["S", "4e", 0.1902, 0.2329, 0.4745], ["S", "4e", 0.2384, 0.7161, 0.4731], ["S", "4e", 0.2914, 0.5035, 0.7407]]}}, "values": {"formation_energy_eV_per_atom": -1.72, "energy_above_hull_meV_per_atom": 93, "cohesive_energy_eV_per_atom": 4.79, "band_gap_eV": 0.0, "states_at_fermi_level_per_eV_per_atom": 0.11, "unenhanced_sommerfeld_coefficient_mJ_per_K2_per_mol_of_atoms": 0.26, "density_g_per_cm3": 4.41, "volume_Å3_per_atom": 23.09, "magnetic_order": "antiferromagnetic", "kind_of_order_is_decided_in_this_method": true, "net_moment_μB_per_formula_unit": 0.0, "dimensions_of_bonding": 3, "is_polar": false, "nearest_neighbours_Å": {"Mn–S": 2.38, "Zr–S": 2.54, "Ba–S": 3.15}, "neighbours": {"Ba": "12 S at 3.15 to 3.92 Å [distorted BaS₁₂ cuboctahedron]", "Mn": "6 S at 2.38 Å [MnS₆ octahedron]", "Zr": "6 S at 2.54 Å [ZrS₆ octahedron]", "S1": "1 Mn at 2.38 Å, 1 Zr at 2.54 Å (Mn–S–Zr 163°) and 4 Ba (3 at 3.17 to 3.37 and 1 at 3.92 Å)", "S2": "1 Mn at 2.38 Å, 1 Zr at 2.54 Å (Mn–S–Zr 163°) and 4 Ba (3 at 3.17 to 3.42 and 1 at 3.90 Å)", "S3": "1 Mn at 2.38 Å, 1 Zr at 2.54 Å (Mn–S–Zr 164°) and 4 Ba at 3.15 to 3.78 Å"}, "lowest_mixture_of_other_formulas": [{"formula": "BaMnS3", "space_group": "Pnma", "share_of_atoms": 0.5, "formation_energy_eV_per_atom": -1.486, "structure_is_from": "OQMD"}, {"formula": "BaZrS3", "space_group": "Pnma", "share_of_atoms": 0.5, "formation_energy_eV_per_atom": -2.139, "structure_is_from": "the Materials Project"}], "energy_above_that_mixture_meV_per_atom": 93}, "notes_on_the_results": {"notes": ["The states at the Fermi level are averaged over about 0.1 eV. Its bands overlap so little that this average may be what gives it most of them, so they and the Sommerfeld coefficient are only rough.", "Through its 12 S, Ba shares faces with 6 Ba, 4 Mn and 4 Zr, and corners with 12 Ba. Through its 6 S, Mn shares faces with 8 Ba, and corners with 6 Zr. Through its 6 S, Zr shares faces with 8 Ba, and corners with 6 Mn.", "Any gap is under 0.05 eV, as the valence and conduction bands touch or nearly do.", "Its bands, in r²SCAN, touch or overlap only slightly, and that functional can close a real gap."]}, "run_times": {"relaxation_and_ground_state": ["The learned potential PET-OMat, first guess at the structure, which DFT may not use (20 atoms): 11 s on 4 vCPUs (AMD EPYC).", "r²SCAN single point (20 atoms, 24 k-points, spin-polarised): 28 s on 4 vCPUs (AMD EPYC).", "r²SCAN single point, 13 runs (spin-polarised): from 15 s (20 atoms, 100 k-points, light settings) to 56 s (40 atoms, 96 k-points) on 16 vCPUs (AMD EPYC), summing to 7.4 min.", "r²SCAN relaxation (20 atoms, 96 k-points, spin-polarised, 5 steps): 35 s on 16 vCPUs (AMD EPYC).", "r²SCAN single point with band energies, 3 runs (40 atoms, 96 k-points, spin-polarised): from 72 s (bands at 17 k-points) to 4.0 min (bands at 132 k-points) on 16 vCPUs (AMD EPYC), summing to 7.0 min.", "Together these used 4.0 vCPU-hours."]}}